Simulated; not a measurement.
{"formula": "Sb(CH3)(N3)2", "space_group": "P-1", "property": "electric field gradients and quadrupole couplings", "method": {"name": "r²SCAN+rVV10", "program": "dft", "known_error": "In our tests on 74 crystals, 83 quadrupole couplings of various elements lay typically 10% from the measured ones, and within 25% four times in five, though small ones can be far off."}, "notes": ["The gradients are for atoms at rest. Vzz is the tensor's principal value of largest size. A coupling is the size of eQVzz/h, for the isotope's tabulated quadrupole moment Q (Stone, IAEA, INDC(NDS)-0833, 2021). A site's number counts its element's sites in the structure's order.", "Spin–orbit coupling is left out, which can move the gradients at and beside Sb. In our tests it moved some heavy elements' by next to nothing, and Bi's in Bi₂Se₃ by over half.", "Our tests had no ²H, and no ¹⁴N in a molecule. Where water or a CH₃, NH₃ or NH₄ group turns, a measured coupling is an average, and can be far smaller.", "The remaining notes are on the crystal's structure and ground state.", "r²SCAN makes azides too stable beside N₂. So an azide can seem stable though the real one would release energy by giving off N₂.", "The gap in r²SCAN+rVV10 is typically 20 to 30% too narrow, by our tests."], "values": {"sites": {"Sb": {"Vzz_1e21_V_per_m2": -71.9, "asymmetry": 0.2, "Vzz_axis": "at 12° to its shortest bond (to C)", "isotope": "121Sb", "quadrupole_coupling_size_MHz": 944, "highest_NQR_line_MHz": 281}, "C": {"Vzz_1e21_V_per_m2": 0.87, "asymmetry": 0.26}, "N1": {"Vzz_1e21_V_per_m2": 7.02, "asymmetry": 0.54, "isotope": "14N", "quadrupole_coupling_size_MHz": 3.47, "highest_NQR_line_MHz": 3.07}, "N2": {"Vzz_1e21_V_per_m2": -0.8, "asymmetry": 0.4, "isotope": "14N", "quadrupole_coupling_size_MHz": 0.397, "highest_NQR_line_MHz": 0.337}, "N3": {"Vzz_1e21_V_per_m2": 7.54, "asymmetry": 0.49, "isotope": "14N", "quadrupole_coupling_size_MHz": 3.72, "highest_NQR_line_MHz": 3.25}, "N4": {"Vzz_1e21_V_per_m2": -2.27, "asymmetry": 0.62, "isotope": "14N", "quadrupole_coupling_size_MHz": 1.12, "highest_NQR_line_MHz": 1.02}, "N5": {"Vzz_1e21_V_per_m2": -0.67, "asymmetry": 0.46, "isotope": "14N", "quadrupole_coupling_size_MHz": 0.329, "highest_NQR_line_MHz": 0.285}, "N6": {"Vzz_1e21_V_per_m2": 2.49, "asymmetry": 0.56, "isotope": "14N", "quadrupole_coupling_size_MHz": 1.23, "highest_NQR_line_MHz": 1.1}, "H1": {"Vzz_1e21_V_per_m2": 2.88, "asymmetry": 0.01, "isotope": "2H", "quadrupole_coupling_size_MHz": 0.199, "highest_NQR_line_MHz": 0.15}, "H2": {"Vzz_1e21_V_per_m2": 2.83, "asymmetry": 0.02, "isotope": "2H", "quadrupole_coupling_size_MHz": 0.195, "highest_NQR_line_MHz": 0.147}, "H3": {"Vzz_1e21_V_per_m2": 2.86, "asymmetry": 0.02, "isotope": "2H", "quadrupole_coupling_size_MHz": 0.198, "highest_NQR_line_MHz": 0.149}}}, "structure": {"cell": {"a": 5.63, "b": 6.852, "c": 7.811, "alpha": 100.3, "beta": 107.53, "gamma": 99.98}, "sites": [["Sb", "2i", 0.0482, 0.4596, 0.2583], ["C", "2i", 0.3412, 0.7148, 0.8553], ["N", "2i", 0.0423, 0.321, 0.9193], ["N", "2i", 0.0369, 0.8601, 0.1507], ["N", "2i", 0.0628, 0.3274, 0.5462], ["N", "2i", 0.1091, 0.0326, 0.2125], ["N", "2i", 0.2377, 0.2496, 0.6082], ["N", "2i", 0.4002, 0.173, 0.6614], ["H", "2i", 0.3692, 0.8339, 0.9772], ["H", "2i", 0.3845, 0.7837, 0.7495], ["H", "2i", 0.4662, 0.6133, 0.8944]], "relaxed_in": "r²SCAN+rVV10", "starting_structure": "a measured one from the Crystallography Open Database"}, "ground_state": {"method": "r²SCAN+rVV10", "program": "dft", "energy_above_hull_meV_per_atom": 461, "magnetic_order": "none"}, "notes_on_the_results": {"notes": ["By Löwdin's projections, Sb's p orbital along the axis of Vzz holds 1.04 electrons, and the two across it 0.54 each on average. These counts move charge from anions to cations, so they compare only between sites with like neighbours, and to about 0.03 electron. In our tests such counts followed large changes of a gradient, but not always those of about 10%.", "The remaining notes are on the crystal's structure and ground state.", "Its volume ends 5% smaller than in the measured structure from which it began. The calculation leaves out thermal and zero-point expansion."]}, "run_times": {"this_property": ["r²SCAN+rVV10 single point with electric field gradients (22 atoms, 144 k-points): 12 s on 16 vCPUs (AMD EPYC).", "r²SCAN+rVV10 single point (22 atoms, 144 k-points): 17 s on 16 vCPUs (AMD EPYC).", "Together these used 7.7 vCPU-minutes."]}}